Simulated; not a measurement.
{"formula": "Al2Se3", "space_group": "P3m1", "property": "lattice thermal conductivity", "of": {"temperature_K": 300}, "method": {"name": "the phonons' Boltzmann equation with three-phonon, four-phonon and isotope scattering, and wave-like tunnelling between branches, on forces from r²SCAN+rVV10", "program": "The DFT code, phono3py 4.13 and FourPhonon 1.3, with our own scripts for the force constants", "known_error": "In our test of r²SCAN+rVV10 near 300 K on 14 crystals of layers or chains, and none of molecules, it was typically a factor of 1.4 from the measured value, and mostly too high."}, "notes": ["The conductivity is a mean over directions, for the perfect lattice as it is at 0 K, whether or not that survives to this temperature.", "The force constants were fitted to the forces in 166 randomly displaced supercells, with Born charges found by perturbation theory with r²SCAN.", "Across weak bonds the value is the least sure: in three layered crystals, other random supercells moved it by 11 to 24%, and the ratio of the best direction to the worst by up to 37%.", "The strongest bonds set the cubic forces' share, which says little of a loosely held atom.", "The carriers' medians are weighted by the heat that each mode carries, and that of the free path needn't be the product of the other two. These medians follow whichever modes still carry the heat, so more scattering can raise them.", "The carriers' speed along a direction is only its part that way, and the figures that name no direction are of the mean.", "Branches are counted from the lowest at each wavevector.", "The phonons' mesh has 2,527 wavevectors, and a listed mode's share of the heat is that of all its equivalent wavevectors together. The modes nearest Γ also stand for the longer waves that the mesh misses, so their shares, and those of the lowest frequencies, depend on the mesh.", "Tunnelling between branches is in the conductivity, and is left out of the shares of the heat and of the medians.", "The grains' walls are taken to scatter every phonon. The values by axis within one grain include tunnelling.", "An element's sites are numbered in the order in which the structure lists them.", "Wavevectors q are in the reciprocal axes of the conventional cell.", "The remaining notes are on the crystal's structure and ground state.", "The gap in r²SCAN+rVV10 is typically 20 to 30% too narrow, by our tests."], "caution": "The crystal's structure or ground state is in some doubt; see the notes after the results.", "structure": {"cell": {"a": 3.751, "c": 9.421}, "sites": [["Al", "1a", 0, 0, 0], ["Al", "1b", "1/3", "2/3", 0.4106], ["Se", "1a", 0, 0, 0.2471], ["Se", "1b", "1/3", "2/3", 0.8849], ["Se", "1c", "2/3", "1/3", 0.5415]], "relaxed_in": "r²SCAN+rVV10", "starting_structure": "a calculated one from the Alexandria database"}, "values": {"conductivity_W_per_m_K": 7.6, "conductivity_by_axis_W_per_m_K": {"a": 11, "b": 11, "c": 1.6}, "isotopically_pure_conductivity_W_per_m_K": 7.9, "conductivity_in_100_nm_grains_W_per_m_K": 5.2, "conductivity_by_axis_within_one_100_nm_grain_W_per_m_K": {"a": 7.5, "b": 7.5, "c": 0.72}, "frequency_below_which_heat_is_carried_in_100_nm_grains_cm-1": {"50%": 77, "90%": 130}, "percent_of_heat_by_the_lowest_three_branches_in_100_nm_grains": 58, "lattice_thermal_diffusivity_mm2_per_s": 4.7, "isochoric_heat_capacity_MJ_per_m3_K": 1.64, "heat_carriers": {"median_free_path_nm": 35, "median_speed_km_per_s": 2.6, "median_lifetime_ps": 12, "percent_of_heat_capacity_that_carries_half_the_heat": 3.0}, "heat_carriers_along_the_best_direction": {"median_speed_km_per_s": 2.1, "median_lifetime_ps": 11, "percent_of_heat_capacity_that_carries_half_the_heat": 2.3}, "heat_carriers_along_the_worst_direction": {"median_speed_km_per_s": 1.8, "median_lifetime_ps": 100, "percent_of_heat_capacity_that_carries_half_the_heat": 0.05}, "frequency_below_which_heat_is_carried_cm-1": {"50%": 71, "90%": 120}, "percent_of_heat_by_frequency_cm-1": {"0 to 20": 9, "20 to 40": 18, "40 to 60": 15, "60 to 80": 20, "80 to 100": 18, "100 to 120": 10, "120 to 140": 5, "over 140": 5}, "percent_of_heat_by_branch": {"1": 18, "2": 24, "3": 22, "4": 14, "5": 13, "6": 3, "7 to 15": 6}, "modes_that_carry_the_most_heat": [{"branch": 3, "at": "q = (1/19, 0, 0)", "equivalent_wavevectors": 6, "frequency_cm-1": 29, "speed_km_per_s": 5.2, "lifetime_ps": 45, "percent_of_heat": 2.6}, {"branch": 2, "at": "q = (1/19, 0, 0)", "equivalent_wavevectors": 6, "frequency_cm-1": 17, "speed_km_per_s": 3.1, "lifetime_ps": 100, "percent_of_heat": 2.1}, {"branch": 3, "at": "q = (0, 1/19, 1/7)", "equivalent_wavevectors": 6, "frequency_cm-1": 29, "speed_km_per_s": 4.8, "lifetime_ps": 37, "percent_of_heat": 1.6}, {"branch": 3, "at": "q = (1/19, 0, 1/7)", "equivalent_wavevectors": 6, "frequency_cm-1": 31, "speed_km_per_s": 4.8, "lifetime_ps": 35, "percent_of_heat": 1.5}, {"branch": 2, "at": "q = (1/19, 0, 1/7)", "equivalent_wavevectors": 6, "frequency_cm-1": 17, "speed_km_per_s": 2.6, "lifetime_ps": 100, "percent_of_heat": 1.4}, {"branch": 1, "at": "q = (0, 1/19, 1/7)", "equivalent_wavevectors": 6, "frequency_cm-1": 18, "speed_km_per_s": 2.6, "lifetime_ps": 100, "percent_of_heat": 1.2}, {"branch": 2, "at": "q = (1/19, 1/19, 1/7)", "equivalent_wavevectors": 12, "frequency_cm-1": 31, "speed_km_per_s": 3.3, "lifetime_ps": 33, "percent_of_heat": 1.1}, {"branch": 1, "at": "q = (1/19, 0, 1/7)", "equivalent_wavevectors": 6, "frequency_cm-1": 16, "speed_km_per_s": 2.7, "lifetime_ps": 82, "percent_of_heat": 1.1}], "heat_capacity_weighted_anharmonic_linewidth_percent_of_frequency": 1.8, "cubic_forces_at_classical_thermal_displacements_percent_of_harmonic": 17, "four_phonon_percent_of_heat_carrying_phonons_scattering": 6, "tunnelling_percent_of_conductivity": 1}, "ground_state": {"method": "r²SCAN+rVV10", "program": "dft", "energy_above_hull_meV_per_atom": 22, "magnetic_order": "none"}, "notes_on_the_results": {"notes": ["The conductivity would be 7% higher without four-phonon scattering, and 6% lower in the relaxation-time approximation.", "Our own correction for the longest sound waves, which phono3py's mesh samples poorly, gives 6% of the conductivity.", "By the fitted force constants, the lowest optical mode at Γ is 47 cm⁻¹, moving the atoms mostly perpendicular to c, with 76% of its kinetic energy on Se (47% on Se2 and 22% on Se3) and 24% on Al (15% on Al1); and the lowest mode of the waves that double the cell, at A, is 20 cm⁻¹, moving the atoms mostly perpendicular to c, with 82% of its kinetic energy on Se (30% on Se1 and 28% on Se3) and 18% on Al. Under 40 cm⁻¹ the fit can be off by tens of cm⁻¹, and can hide a weak instability. A mode can be low because its atoms are heavy, so these shares needn't show which atom is held most loosely.", "A separate calculation of its harmonic spectrum, by frozen waves, found no imaginary mode at its own wavevectors.", "The remaining notes are on the crystal's structure and ground state.", "The crystal's relaxation began in space group Cm with 5 atoms in the primitive cell, and ended within 0.03 Å of the higher symmetry of space group P3m1.", "The crystal lies 22 meV per atom above another structure of this formula, one built by analogy with a form of GaCrSe₃, in space group Pnma.", "Another structure of this formula, a measured one (COD 2310488) in space group Cc, lies 16 meV per atom below the crystal."]}, "run_times": {"this_property": ["Drawing of randomly displaced supercells: 1 s on 4 vCPUs (AMD EPYC).", "r²SCAN+rVV10 single point, 68 runs: from 5 s (30 atoms, 12 k-points) to 39 s (30 atoms, 36 k-points) on 16 vCPUs, summing to 12 min.", "r²SCAN+rVV10 single point, 102 runs: from 14 s (20 atoms, 15 k-points) to 38 s (25 atoms, 12 k-points) on 4 vCPUs (Intel Xeon), summing to 42 min.", "r²SCAN DFPT permittivity and Born charges with their ground state (5 atoms, 120 k-points, further k-points of its own for the field's response): 16 s on 16 vCPUs (AMD EPYC).", "phono3py and FourPhonon, phonon Boltzmann transport with three-phonon scattering and randomly sampled four-phonon processes, after a fit of force constants to given forces (5 atoms, 2,527 three-phonon q-points): 4.2 min on 16 vCPUs (AMD EPYC).", "Together these used 7.1 vCPU-hours."]}}